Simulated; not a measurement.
{"material": "amorphous Hf₀.₇Tb₀.₃O₁.₈₅ on GaN", "family": "amorphous insulators on GaN and silicon carbide", "design": {"channel": "GaN", "host": "Hf", "guest": "Tb", "share": 0.3, "nitrogen": 0}, "what": "one periodic stack of amorphous Hf₀.₇Tb₀.₃O₁.₈₅ and GaN(0001), with two interfaces", "formula": "Ga120Hf28Tb12H18N120O83", "method": "Quenched from the melt with the learned potential PET-MAD, and partly relaxed in r²SCAN (our DFT code) with the channel's inner planes held. The barriers use this stack's line-up, HSE06 edges for the channel, and dielectric-dependent PBE0 edges for the vibrating glass. The channel is two mirrored halves, whose backs are capped with hydrogen and face each other across a gap.", "check_against_measurements": {"summary": "Barriers for holes were compared with 18 photoemission values from three groups, mostly of simple oxides on GaN. A change of insulator within one group's values was 0.63 eV off, against 1.03 eV for predicting no change, but among the metal oxides alone it was hardly better than predicting no change. Barriers for electrons failed the same check (1.6 eV off, no better than no change), and oxynitrides, the interface's own dipole and the other properties are unchecked.", "properties": {"barrier for holes": {"bar": "missed, with an error in a change of 0.63 eV, where 0.5 was allowed and predicting no change gives 1.03", "least_change_taken_as_resolved": "0.65 eV"}}, "failed": {"barrier for electrons": "an error in a change of 1.63 eV, against a bar of 0.50 and 1.60 for predicting no change"}}, "known_limit": "Against 12 measured cases on GaN and SiC, ten of this method's conduction edges were within about 0.8 eV, as often high as low. MgO's was about 3 eV too low, and that of an oxide of Al and Ti 1.5 eV too high. So a change in the barrier for electrons between insulators was no better than predicting none. Where our DFT code holds a lanthanide's 4f shell in the core, it uses pslibrary's PAW files with an added f projector. That projector was set by agreement with VASP, so a repeat in VASP isn't wholly independent.", "caveats": ["The learned potential treated Tb as Y. DFT has Tb with its 4f shell in the core, so the edges leave out any 4f levels.", "By our own rule, a cell is partly crystallised if its cations' strongest Bragg peak is over half a perfect crystal's. Glassy ones have 0.15 to 0.4 of it, and some lie between.", "The hybrid's gaps of these glasses can miss those of real films by about 2 eV either way. Silica's is 9.9 eV against a measured 8.9 (Afanas'ev and Stesmans, 2000), and MgO's barriers on GaN are 2.3 eV for holes and 0.1 for electrons, against a measured 1.2 and 2.8 (Supardan and colleagues, 2019)."], "against_photoemission": "This very pair wasn't compared. In the check's HfO₂ on GaN, the barrier for holes is 0.31 eV above the median of 2 series of measurements (whose values span 1.3 eV). This design may miss by another amount.", "quench_ps": 13.8, "partly_crystallised": false, "strongest_bragg_peak_of_the_cations": 0.243, "barriers_ev": {"electrons": 1.606, "holes": 1.293}, "r2scan_gap_at_one_k_point_ev": 2.335, "largest_force_left_ev_angstrom": 0.034, "structure_from_learned_potential": {"lattice_angstrom": [[9.567, 5.524, 0.0], [-9.567, 5.524, 0.0], [0.0, 0.0, 45.409]], "sites_fractional": [["Ga", 0.998, 0.4919, 0.6159], ["Ga", 0.168, 0.8301, 0.6181], ["Ga", 0.9965, 0.9916, 0.6175], ["Ga", 0.173, 0.3283, 0.6177], ["Ga", 0.3343, 0.6632, 0.6191], ["Ga", 0.3346, 0.161, 0.6197], ["Ga", 0.5049, 0.4986, 0.62], ["Ga", 0.6654, 0.829, 0.6194], ["Ga", 0.5117, 0.0039, 0.6177], ["Ga", 0.6687, 0.3318, 0.6173], ["Ga", 0.837, 0.6624, 0.6178], ["Ga", 0.8396, 0.1604, 0.614], ["N", 0.167, 0.6627, 0.6044], ["N", 0.3374, 0.9975, 0.6047], ["N", 0.1666, 0.1582, 0.6048], ["N", 0.3393, 0.4986, 0.6043], ["N", 0.5003, 0.8301, 0.6046], ["N", 0.4996, 0.3297, 0.6049], ["N", 0.6691, 0.6639, 0.6052], ["N", 0.8313, 0.9895, 0.6025], ["N", 0.6753, 0.17, 0.6025], ["N", 0.8344, 0.4972, 0.6028], ["N", 0.0017, 0.8286, 0.6034], ["N", 0.0077, 0.329, 0.6024], ["Ga", 0.1673, 0.6666, 0.561], ["Ga", 0.3339, 0.0, 0.5613], ["Ga", 0.1668, 0.1655, 0.5612], ["Ga", 0.3346, 0.5002, 0.5612], ["Ga", 0.5001, 0.8328, 0.5613], ["Ga", 0.4996, 0.333, 0.5613], ["Ga", 0.6667, 0.6663, 0.5615], ["Ga", 0.8328, 0.9976, 0.56], ["Ga", 0.6673, 0.1673, 0.5601], ["Ga", 0.8333, 0.4998, 0.5603], ["Ga", 0.0002, 0.8326, 0.5607], ["Ga", 0.0016, 0.333, 0.56], ["N", 0.0, 0.5, 0.5466], ["N", 0.1667, 0.8333, 0.5466], ["N", 0.0, 0.0, 0.5466], ["N", 0.1667, 0.3333, 0.5466], ["N", 0.3333, 0.6667, 0.5466], ["N", 0.3333, 0.1667, 0.5466], ["N", 0.5, 0.5, 0.5466], ["N", 0.6667, 0.8333, 0.5466], ["N", 0.5, 0.0, 0.5466], ["N", 0.6667, 0.3333, 0.5466], ["N", 0.8333, 0.6667, 0.5466], ["N", 0.8333, 0.1667, 0.5466], ["Ga", 0.0, 0.5, 0.5035], ["Ga", 0.1667, 0.8333, 0.5035], ["Ga", 0.0, 0.0, 0.5035], ["Ga", 0.1667, 0.3333, 0.5035], ["Ga", 0.3333, 0.6667, 0.5035], ["Ga", 0.3333, 0.1667, 0.5035], ["Ga", 0.5, 0.5, 0.5035], ["Ga", 0.6667, 0.8333, 0.5035], ["Ga", 0.5, 0.0, 0.5035], ["Ga", 0.6667, 0.3333, 0.5035], ["Ga", 0.8333, 0.6667, 0.5035], ["Ga", 0.8333, 0.1667, 0.5035], ["N", 0.1667, 0.6667, 0.4894], ["N", 0.3333, 1.0, 0.4894], ["N", 0.1667, 0.1667, 0.4894], ["N", 0.3333, 0.5, 0.4894], ["N", 0.5, 0.8333, 0.4894], ["N", 0.5, 0.3333, 0.4894], ["N", 0.6667, 0.6667, 0.4894], ["N", 0.8333, 1.0, 0.4894], ["N", 0.6667, 0.1667, 0.4894], ["N", 0.8333, 0.5, 0.4894], ["N", 0.0, 0.8333, 0.4894], ["N", 1.0, 0.3333, 0.4894], ["Ga", 0.1667, 0.6667, 0.4463], ["Ga", 0.3333, 1.0, 0.4463], ["Ga", 0.1667, 0.1667, 0.4463], ["Ga", 0.3333, 0.5, 0.4463], ["Ga", 0.5, 0.8333, 0.4463], ["Ga", 0.5, 0.3333, 0.4463], ["Ga", 0.6667, 0.6667, 0.4463], ["Ga", 0.8333, 1.0, 0.4463], ["Ga", 0.6667, 0.1667, 0.4463], ["Ga", 0.8333, 0.5, 0.4463], ["Ga", 0.0, 0.8333, 0.4463], ["Ga", 1.0, 0.3333, 0.4463], ["N", 0.0, 0.5, 0.4322], ["N", 0.1667, 0.8333, 0.4322], ["N", 0.0, 0.0, 0.4322], ["N", 0.1667, 0.3333, 0.4322], ["N", 0.3333, 0.6667, 0.4322], ["N", 0.3333, 0.1667, 0.4322], ["N", 0.5, 0.5, 0.4322], ["N", 0.6667, 0.8333, 0.4322], ["N", 0.5, 0.0, 0.4322], ["N", 0.6667, 0.3333, 0.4322], ["N", 0.8333, 0.6667, 0.4322], ["N", 0.8333, 0.1667, 0.4322], ["Ga", 0.0, 0.5, 0.3891], ["Ga", 0.1667, 0.8333, 0.3891], ["Ga", 0.0, 0.0, 0.3891], ["Ga", 0.1667, 0.3333, 0.3891], ["Ga", 0.3333, 0.6667, 0.3891], ["Ga", 0.3333, 0.1667, 0.3891], ["Ga", 0.5, 0.5, 0.3891], ["Ga", 0.6667, 0.8333, 0.3891], ["Ga", 0.5, 0.0, 0.3891], ["Ga", 0.6667, 0.3333, 0.3891], ["Ga", 0.8333, 0.6667, 0.3891], ["Ga", 0.8333, 0.1667, 0.3891], ["N", 0.1667, 0.6667, 0.375], ["N", 0.3333, 1.0, 0.375], ["N", 0.1667, 0.1667, 0.375], ["N", 0.3333, 0.5, 0.375], ["N", 0.5, 0.8333, 0.375], ["N", 0.5, 0.3333, 0.375], ["N", 0.6667, 0.6667, 0.375], ["N", 0.8333, 1.0, 0.375], ["N", 0.6667, 0.1667, 0.375], ["N", 0.8333, 0.5, 0.375], ["N", 0.0, 0.8333, 0.375], ["N", 1.0, 0.3333, 0.375], ["H", 0.3333, 1.0, 0.3525], ["H", 0.1667, 0.1667, 0.3525], ["H", 0.3333, 0.5, 0.3525], ["H", 0.5, 0.8333, 0.3525], ["H", 0.6667, 0.6667, 0.3525], ["H", 0.6667, 0.1667, 0.3525], ["H", 0.8333, 0.5, 0.3525], ["H", 0.0, 0.8333, 0.3525], ["H", 1.0, 0.3333, 0.3525], ["Ga", 0.9968, 0.501, 0.0008], ["Ga", 0.1683, 0.8406, 0.9999], ["Ga", 0.0001, 0.0066, 0.0011], ["Ga", 0.1663, 0.3336, 0.9995], ["Ga", 0.3242, 0.6593, 0.9998], ["Ga", 0.3329, 0.1682, 0.0005], ["Ga", 0.5032, 0.5091, 0.0026], ["Ga", 0.6733, 0.8347, 0.9997], ["Ga", 0.4982, 0.9935, 0.0017], ["Ga", 0.6612, 0.3297, 0.0009], ["Ga", 0.8405, 0.6683, 0.9979], ["Ga", 0.8327, 0.175, 0.9994], ["N", 0.1648, 0.6705, 0.0138], ["N", 0.3353, 0.0035, 0.0143], ["N", 0.1693, 0.1699, 0.0148], ["N", 0.3313, 0.4996, 0.0147], ["N", 0.4993, 0.8244, 0.0136], ["N", 0.4974, 0.3361, 0.0143], ["N", 0.6761, 0.672, 0.0141], ["N", 0.8309, 0.0055, 0.0138], ["N", 0.6621, 0.1637, 0.0145], ["N", 0.8285, 0.4978, 0.0142], ["N", 0.0013, 0.8386, 0.0138], ["N", 0.0016, 0.3365, 0.0141], ["Ga", 0.1667, 0.6673, 0.057], ["Ga", 0.3333, 0.0005, 0.0574], ["Ga", 0.1673, 0.1674, 0.0574], ["Ga", 0.3325, 0.4997, 0.0574], ["Ga", 0.5001, 0.8313, 0.057], ["Ga", 0.4995, 0.3333, 0.0574], ["Ga", 0.6691, 0.6681, 0.0571], ["Ga", 0.8328, 0.0008, 0.057], ["Ga", 0.6665, 0.1664, 0.0574], ["Ga", 0.8326, 0.5002, 0.0571], ["Ga", 1.0, 0.8337, 0.0568], ["Ga", 0.0004, 0.3336, 0.057], ["N", 0.0, 0.5, 0.0713], ["N", 0.1667, 0.8333, 0.0713], ["N", 0.0, 0.0, 0.0713], ["N", 0.1667, 0.3333, 0.0713], ["N", 0.3333, 0.6667, 0.0713], ["N", 0.3333, 0.1667, 0.0713], ["N", 0.5, 0.5, 0.0713], ["N", 0.6667, 0.8333, 0.0713], ["N", 0.5, 0.0, 0.0713], ["N", 0.6667, 0.3333, 0.0713], ["N", 0.8333, 0.6667, 0.0713], ["N", 0.8333, 0.1667, 0.0713], ["Ga", 0.0, 0.5, 0.1144], ["Ga", 0.1667, 0.8333, 0.1144], ["Ga", 0.0, 0.0, 0.1144], ["Ga", 0.1667, 0.3333, 0.1144], ["Ga", 0.3333, 0.6667, 0.1144], ["Ga", 0.3333, 0.1667, 0.1144], ["Ga", 0.5, 0.5, 0.1144], ["Ga", 0.6667, 0.8333, 0.1144], ["Ga", 0.5, 0.0, 0.1144], ["Ga", 0.6667, 0.3333, 0.1144], ["Ga", 0.8333, 0.6667, 0.1144], ["Ga", 0.8333, 0.1667, 0.1144], ["N", 0.1667, 0.6667, 0.1285], ["N", 0.3333, 1.0, 0.1285], ["N", 0.1667, 0.1667, 0.1285], ["N", 0.3333, 0.5, 0.1285], ["N", 0.5, 0.8333, 0.1285], ["N", 0.5, 0.3333, 0.1285], ["N", 0.6667, 0.6667, 0.1285], ["N", 0.8333, 1.0, 0.1285], ["N", 0.6667, 0.1667, 0.1285], ["N", 0.8333, 0.5, 0.1285], ["N", 0.0, 0.8333, 0.1285], ["N", 1.0, 0.3333, 0.1285], ["Ga", 0.1667, 0.6667, 0.1716], ["Ga", 0.3333, 1.0, 0.1716], ["Ga", 0.1667, 0.1667, 0.1716], ["Ga", 0.3333, 0.5, 0.1716], ["Ga", 0.5, 0.8333, 0.1716], ["Ga", 0.5, 0.3333, 0.1716], ["Ga", 0.6667, 0.6667, 0.1716], ["Ga", 0.8333, 1.0, 0.1716], ["Ga", 0.6667, 0.1667, 0.1716], ["Ga", 0.8333, 0.5, 0.1716], ["Ga", 0.0, 0.8333, 0.1716], ["Ga", 1.0, 0.3333, 0.1716], ["N", 0.0, 0.5, 0.1857], ["N", 0.1667, 0.8333, 0.1857], ["N", 0.0, 0.0, 0.1857], ["N", 0.1667, 0.3333, 0.1857], ["N", 0.3333, 0.6667, 0.1857], ["N", 0.3333, 0.1667, 0.1857], ["N", 0.5, 0.5, 0.1857], ["N", 0.6667, 0.8333, 0.1857], ["N", 0.5, 0.0, 0.1857], ["N", 0.6667, 0.3333, 0.1857], ["N", 0.8333, 0.6667, 0.1857], ["N", 0.8333, 0.1667, 0.1857], ["Ga", 0.0, 0.5, 0.2288], ["Ga", 0.1667, 0.8333, 0.2288], ["Ga", 0.0, 0.0, 0.2288], ["Ga", 0.1667, 0.3333, 0.2288], ["Ga", 0.3333, 0.6667, 0.2288], ["Ga", 0.3333, 0.1667, 0.2288], ["Ga", 0.5, 0.5, 0.2288], ["Ga", 0.6667, 0.8333, 0.2288], ["Ga", 0.5, 0.0, 0.2288], ["Ga", 0.6667, 0.3333, 0.2288], ["Ga", 0.8333, 0.6667, 0.2288], ["Ga", 0.8333, 0.1667, 0.2288], ["N", 0.1667, 0.6667, 0.2429], ["N", 0.3333, 1.0, 0.2429], ["N", 0.1667, 0.1667, 0.2429], ["N", 0.3333, 0.5, 0.2429], ["N", 0.5, 0.8333, 0.2429], ["N", 0.5, 0.3333, 0.2429], ["N", 0.6667, 0.6667, 0.2429], ["N", 0.8333, 1.0, 0.2429], ["N", 0.6667, 0.1667, 0.2429], ["N", 0.8333, 0.5, 0.2429], ["N", 0.0, 0.8333, 0.2429], ["N", 1.0, 0.3333, 0.2429], ["H", 0.3333, 1.0, 0.2653], ["H", 0.1667, 0.1667, 0.2653], ["H", 0.3333, 0.5, 0.2653], ["H", 0.5, 0.8333, 0.2653], ["H", 0.6667, 0.6667, 0.2653], ["H", 0.6667, 0.1667, 0.2653], ["H", 0.8333, 0.5, 0.2653], ["H", 0.0, 0.8333, 0.2653], ["H", 1.0, 0.3333, 0.2653], ["O", 0.162, 0.8451, 0.6588], ["Tb", 0.4727, 0.6961, 0.6968], ["O", 0.9836, 0.7149, 0.902], ["O", 0.0024, 0.0529, 0.9625], ["O", 0.3266, 0.7186, 0.8249], ["O", 0.1084, 0.6233, 0.8587], ["O", 0.6, 0.8658, 0.8107], ["O", 0.1611, 0.8974, 0.7146], ["O", 0.837, 0.2419, 0.7758], ["O", 0.1812, 0.8586, 0.9588], ["O", 0.5464, 0.0413, 0.6566], ["O", 0.0701, 0.2432, 0.9065], ["O", 0.9937, 0.8714, 0.7694], ["Hf", 0.2319, 0.4609, 0.9228], ["O", 0.0671, 0.4964, 0.9109], ["Tb", 0.8367, 0.0676, 0.9302], ["O", 0.2561, 0.4947, 0.7969], ["Tb", 0.2346, 0.774, 0.7412], ["Hf", 0.9942, 0.4009, 0.8679], ["O", 0.8509, 0.1381, 0.6541], ["O", 0.1755, 0.3342, 0.9591], ["O", 0.7239, 0.68, 0.8768], ["O", 0.5224, 0.5337, 0.9621], ["O", 0.4274, 0.372, 0.778], ["Hf", 0.8031, 0.2671, 0.6784], ["Hf", 0.315, 0.7072, 0.8734], ["Hf", 0.4736, 0.2224, 0.7532], ["O", 0.3351, 0.173, 0.9577], ["O", 0.5235, 0.4939, 0.6623], ["O", 0.4139, 0.6537, 0.9063], ["O", 0.5052, 0.123, 0.722], ["Hf", 0.6494, 0.0637, 0.8754], ["Hf", 0.3617, 0.1459, 0.8642], ["O", 0.8262, 0.237, 0.8939], ["O", 0.6714, 0.6906, 0.7775], ["Hf", 0.9627, 0.689, 0.8548], ["O", 0.0787, 0.6015, 0.7685], ["O", 0.8303, 0.6857, 0.7142], ["Tb", 0.2864, 0.3852, 0.836], ["O", 0.3179, 0.6419, 0.6597], ["Hf", 0.1532, 0.1504, 0.9317], ["O", 0.6883, 0.3492, 0.6583], ["Hf", 0.7095, 0.4986, 0.6895], ["O", 0.825, 0.2099, 0.9597], ["Hf", 0.7283, 0.2872, 0.8045], ["O", 0.7857, 0.622, 0.8278], ["O", 0.2049, 0.1536, 0.8397], ["Tb", 0.8191, 0.7525, 0.9209], ["Hf", 0.4658, 0.9503, 0.8146], ["O", 0.1344, 0.1387, 0.7811], ["Hf", 0.2873, 0.4033, 0.7523], ["O", 0.3346, 0.3513, 0.9172], ["Hf", 0.4999, 0.3761, 0.9404], ["O", 0.1402, 0.5898, 0.7129], ["O", 0.6567, 0.4564, 0.9121], ["Hf", 0.1442, 0.4709, 0.6804], ["O", 0.3028, 0.4586, 0.7072], ["O", 0.615, 0.3601, 0.8275], ["O", 0.9337, 0.4338, 0.8226], ["O", 0.9823, 0.3133, 0.7015], ["Hf", 0.9564, 0.1516, 0.7871], ["O", 0.6748, 0.838, 0.7187], ["O", 0.3055, 0.635, 0.9581], ["O", 0.9791, 0.4438, 0.6553], ["Tb", 0.3771, 0.995, 0.6833], ["Hf", 0.1221, 0.5979, 0.8095], ["O", 0.4415, 0.3519, 0.8649], ["Hf", 0.6557, 0.4781, 0.8668], ["O", 0.6824, 0.8381, 0.9565], ["O", 0.6076, 0.9641, 0.9151], ["O", 0.2839, 0.2255, 0.7274], ["O", 0.9312, 0.9982, 0.8169], ["O", 0.7366, 0.0961, 0.705], ["Hf", 0.8091, 0.8148, 0.7465], ["O", 0.6519, 0.1261, 0.8331], ["O", 0.2278, 0.4847, 0.8711], ["Tb", 0.0029, 0.0809, 0.8657], ["O", 0.4215, 0.8498, 0.7127], ["Hf", 0.1146, 0.9694, 0.8107], ["O", 0.3405, 0.166, 0.6616], ["O", 0.0842, 0.7601, 0.8156], ["O", 0.7718, 0.9775, 0.8682], ["O", 0.5118, 0.1398, 0.8905], ["Tb", 0.8114, 0.3716, 0.9306], ["Hf", 0.996, 0.8237, 0.6831], ["Tb", 0.9598, 0.4145, 0.7409], ["O", 0.9588, 0.9743, 0.9108], ["O", 0.96, 0.9538, 0.6581], ["O", 0.7992, 0.4035, 0.7097], ["O", 0.2406, 0.0749, 0.9003], ["Hf", 0.1348, 0.0328, 0.7427], ["O", 0.4086, 0.8381, 0.7748], ["Hf", 0.6223, 0.5048, 0.7967], ["O", 0.88, 0.6807, 0.9583], ["Tb", 0.6074, 0.0005, 0.743], ["O", 0.0109, 0.8867, 0.8519], ["O", 0.0836, 0.3151, 0.7571], ["Tb", 0.7365, 0.8092, 0.8352], ["Tb", 0.3724, 0.0109, 0.9294], ["O", 0.9583, 0.963, 0.7131], ["O", 0.9857, 0.5154, 0.9608], ["O", 0.8506, 0.6545, 0.6589], ["Hf", 0.8087, 0.9808, 0.6843], ["O", 0.4166, 0.6146, 0.75], ["O", 0.3249, 0.0092, 0.8299], ["Hf", 0.0855, 0.6856, 0.9342], ["O", 0.2893, 0.0334, 0.7664], ["O", 0.6571, 0.8268, 0.6608], ["Hf", 0.4527, 0.6804, 0.7919], ["O", 0.6295, 0.3121, 0.9604], ["O", 0.2053, 0.3368, 0.6582], ["Hf", 0.3624, 0.332, 0.6848], ["O", 0.5526, 0.1194, 0.7821], ["O", 0.2765, 0.7963, 0.9096], ["O", 0.6779, 0.3877, 0.7711], ["O", 0.4701, 0.8956, 0.8609], ["O", 0.5345, 0.3955, 0.7141], ["O", 0.0299, 0.2718, 0.8404], ["O", 0.8373, 0.4724, 0.8724], ["Hf", 0.4936, 0.7941, 0.9401], ["O", 0.8229, 0.9989, 0.7619], ["O", 0.4688, 0.9419, 0.9624], ["O", 0.5104, 0.5754, 0.8239]]}, "structure_after_r2scan": {"lattice_angstrom": [[9.567, 5.524, 0.0], [-9.567, 5.524, 0.0], [0.0, 0.0, 45.409]], "sites_fractional": [["Ga", 0.998, 0.4949, 0.6158], ["Ga", 0.1665, 0.8328, 0.6182], ["Ga", 0.9955, 0.9942, 0.6174], ["Ga", 0.1717, 0.3312, 0.6179], ["Ga", 0.3338, 0.6657, 0.6188], ["Ga", 0.3339, 0.1642, 0.6195], ["Ga", 0.5043, 0.5005, 0.6198], ["Ga", 0.6646, 0.8313, 0.6196], ["Ga", 0.5083, 0.0033, 0.6174], ["Ga", 0.6677, 0.3335, 0.6175], ["Ga", 0.8365, 0.6645, 0.6177], ["Ga", 0.838, 0.1631, 0.6141], ["N", 0.1666, 0.6656, 0.6044], ["N", 0.3357, 0.9998, 0.6045], ["N", 0.1658, 0.1611, 0.6048], ["N", 0.3387, 0.5006, 0.6043], ["N", 0.5, 0.8312, 0.6042], ["N", 0.4993, 0.332, 0.6047], ["N", 0.6687, 0.6662, 0.6052], ["N", 0.8303, 0.9923, 0.6026], ["N", 0.6734, 0.1712, 0.6026], ["N", 0.8336, 0.499, 0.6028], ["N", 0.0004, 0.8312, 0.6033], ["N", 0.0066, 0.3313, 0.6025], ["Ga", 0.1672, 0.6672, 0.5611], ["Ga", 0.3336, 0.0003, 0.5613], ["Ga", 0.1667, 0.1659, 0.5613], ["Ga", 0.3346, 0.5005, 0.5613], ["Ga", 0.5001, 0.8329, 0.5612], ["Ga", 0.4996, 0.3333, 0.5613], ["Ga", 0.6667, 0.6667, 0.5616], ["Ga", 0.8325, 0.9979, 0.5602], ["Ga", 0.6672, 0.1676, 0.5602], ["Ga", 0.8331, 0.5, 0.5604], ["Ga", 0.0001, 0.8329, 0.5607], ["Ga", 0.0015, 0.3333, 0.5601], ["N", 0.0, 0.5, 0.5466], ["N", 0.1667, 0.8333, 0.5466], ["N", 0.0, 0.0, 0.5466], ["N", 0.1667, 0.3333, 0.5466], ["N", 0.3333, 0.6667, 0.5466], ["N", 0.3333, 0.1667, 0.5466], ["N", 0.5, 0.5, 0.5466], ["N", 0.6667, 0.8333, 0.5466], ["N", 0.5, 0.0, 0.5466], ["N", 0.6667, 0.3333, 0.5466], ["N", 0.8333, 0.6667, 0.5466], ["N", 0.8333, 0.1667, 0.5466], ["Ga", 0.0, 0.5, 0.5035], ["Ga", 0.1667, 0.8333, 0.5035], ["Ga", 0.0, 0.0, 0.5035], ["Ga", 0.1667, 0.3333, 0.5035], ["Ga", 0.3333, 0.6667, 0.5035], ["Ga", 0.3333, 0.1667, 0.5035], ["Ga", 0.5, 0.5, 0.5035], ["Ga", 0.6667, 0.8333, 0.5035], ["Ga", 0.5, 0.0, 0.5035], ["Ga", 0.6667, 0.3333, 0.5035], ["Ga", 0.8333, 0.6667, 0.5035], ["Ga", 0.8333, 0.1667, 0.5035], ["N", 0.1667, 0.6667, 0.4894], ["N", 0.3333, 1.0, 0.4894], ["N", 0.1667, 0.1667, 0.4894], ["N", 0.3333, 0.5, 0.4894], ["N", 0.5, 0.8333, 0.4894], ["N", 0.5, 0.3333, 0.4894], ["N", 0.6667, 0.6667, 0.4894], ["N", 0.8333, 1.0, 0.4894], ["N", 0.6667, 0.1667, 0.4894], ["N", 0.8333, 0.5, 0.4894], ["N", 0.0, 0.8333, 0.4894], ["N", 1.0, 0.3333, 0.4894], ["Ga", 0.1667, 0.6667, 0.4463], ["Ga", 0.3333, 1.0, 0.4463], ["Ga", 0.1667, 0.1667, 0.4463], ["Ga", 0.3333, 0.5, 0.4463], ["Ga", 0.5, 0.8333, 0.4463], ["Ga", 0.5, 0.3333, 0.4463], ["Ga", 0.6667, 0.6667, 0.4463], ["Ga", 0.8333, 1.0, 0.4463], ["Ga", 0.6667, 0.1667, 0.4463], ["Ga", 0.8333, 0.5, 0.4463], ["Ga", 0.0, 0.8333, 0.4463], ["Ga", 1.0, 0.3333, 0.4463], ["N", 0.0, 0.5, 0.4322], ["N", 0.1667, 0.8333, 0.4322], ["N", 0.0, 0.0, 0.4322], ["N", 0.1667, 0.3333, 0.4322], ["N", 0.3333, 0.6667, 0.4322], ["N", 0.3333, 0.1667, 0.4322], ["N", 0.5, 0.5, 0.4322], ["N", 0.6667, 0.8333, 0.4322], ["N", 0.5, 0.0, 0.4322], ["N", 0.6667, 0.3333, 0.4322], ["N", 0.8333, 0.6667, 0.4322], ["N", 0.8333, 0.1667, 0.4322], ["Ga", 0.0, 0.5, 0.3891], ["Ga", 0.1667, 0.8333, 0.3891], ["Ga", 0.0, 0.0, 0.3891], ["Ga", 0.1667, 0.3333, 0.3891], ["Ga", 0.3333, 0.6667, 0.3891], ["Ga", 0.3333, 0.1667, 0.3891], ["Ga", 0.5, 0.5, 0.3891], ["Ga", 0.6667, 0.8333, 0.3891], ["Ga", 0.5, 0.0, 0.3891], ["Ga", 0.6667, 0.3333, 0.3891], ["Ga", 0.8333, 0.6667, 0.3891], ["Ga", 0.8333, 0.1667, 0.3891], ["N", 0.1667, 0.6667, 0.375], ["N", 0.3333, 1.0, 0.375], ["N", 0.1667, 0.1667, 0.375], ["N", 0.3333, 0.5, 0.375], ["N", 0.5, 0.8333, 0.375], ["N", 0.5, 0.3333, 0.375], ["N", 0.6667, 0.6667, 0.375], ["N", 0.8333, 1.0, 0.375], ["N", 0.6667, 0.1667, 0.375], ["N", 0.8333, 0.5, 0.375], ["N", 0.0, 0.8333, 0.375], ["N", 1.0, 0.3333, 0.375], ["H", 0.3333, 1.0, 0.3525], ["H", 0.1667, 0.1667, 0.3525], ["H", 0.3333, 0.5, 0.3525], ["H", 0.5, 0.8333, 0.3525], ["H", 0.6667, 0.6667, 0.3525], ["H", 0.6667, 0.1667, 0.3525], ["H", 0.8333, 0.5, 0.3525], ["H", 0.0, 0.8333, 0.3525], ["H", 1.0, 0.3333, 0.3525], ["Ga", 0.9966, 0.5017, 0.0005], ["Ga", 0.1677, 0.8416, 0.9996], ["Ga", 0.9978, 0.0069, 0.0009], ["Ga", 0.1652, 0.3339, 0.9995], ["Ga", 0.3237, 0.6598, 0.9998], ["Ga", 0.3312, 0.1688, 0.0004], ["Ga", 0.5026, 0.5093, 0.0023], ["Ga", 0.6709, 0.8352, 0.9993], ["Ga", 0.4962, 0.9931, 0.002], ["Ga", 0.6589, 0.3288, 0.0004], ["Ga", 0.8398, 0.6681, 0.9977], ["Ga", 0.8318, 0.176, 0.9991], ["N", 0.1644, 0.6715, 0.0138], ["N", 0.334, 0.0044, 0.0145], ["N", 0.1676, 0.1699, 0.0147], ["N", 0.3309, 0.4999, 0.0146], ["N", 0.4984, 0.8244, 0.0139], ["N", 0.4964, 0.3365, 0.0143], ["N", 0.6756, 0.6731, 0.0137], ["N", 0.8288, 0.0057, 0.0137], ["N", 0.661, 0.164, 0.0144], ["N", 0.8273, 0.4972, 0.0139], ["N", 0.0, 0.8388, 0.0136], ["N", 0.0007, 0.3371, 0.014], ["Ga", 0.1665, 0.6675, 0.0569], ["Ga", 0.333, 0.0006, 0.0573], ["Ga", 0.1671, 0.1675, 0.0573], ["Ga", 0.3324, 0.4997, 0.0573], ["Ga", 0.5, 0.8312, 0.057], ["Ga", 0.4994, 0.3333, 0.0573], ["Ga", 0.6692, 0.6684, 0.0569], ["Ga", 0.8323, 0.0009, 0.0568], ["Ga", 0.6664, 0.1665, 0.0572], ["Ga", 0.8323, 0.5, 0.0568], ["Ga", 0.9998, 0.8338, 0.0567], ["Ga", 0.0003, 0.3337, 0.0569], ["N", 0.0, 0.5, 0.0713], ["N", 0.1667, 0.8333, 0.0713], ["N", 0.0, 0.0, 0.0713], ["N", 0.1667, 0.3333, 0.0713], ["N", 0.3333, 0.6667, 0.0713], ["N", 0.3333, 0.1667, 0.0713], ["N", 0.5, 0.5, 0.0713], ["N", 0.6667, 0.8333, 0.0713], ["N", 0.5, 0.0, 0.0713], ["N", 0.6667, 0.3333, 0.0713], ["N", 0.8333, 0.6667, 0.0713], ["N", 0.8333, 0.1667, 0.0713], ["Ga", 0.0, 0.5, 0.1144], ["Ga", 0.1667, 0.8333, 0.1144], ["Ga", 0.0, 0.0, 0.1144], ["Ga", 0.1667, 0.3333, 0.1144], ["Ga", 0.3333, 0.6667, 0.1144], ["Ga", 0.3333, 0.1667, 0.1144], ["Ga", 0.5, 0.5, 0.1144], ["Ga", 0.6667, 0.8333, 0.1144], ["Ga", 0.5, 0.0, 0.1144], ["Ga", 0.6667, 0.3333, 0.1144], ["Ga", 0.8333, 0.6667, 0.1144], ["Ga", 0.8333, 0.1667, 0.1144], ["N", 0.1667, 0.6667, 0.1285], ["N", 0.3333, 1.0, 0.1285], ["N", 0.1667, 0.1667, 0.1285], ["N", 0.3333, 0.5, 0.1285], ["N", 0.5, 0.8333, 0.1285], ["N", 0.5, 0.3333, 0.1285], ["N", 0.6667, 0.6667, 0.1285], ["N", 0.8333, 1.0, 0.1285], ["N", 0.6667, 0.1667, 0.1285], ["N", 0.8333, 0.5, 0.1285], ["N", 0.0, 0.8333, 0.1285], ["N", 1.0, 0.3333, 0.1285], ["Ga", 0.1667, 0.6667, 0.1716], ["Ga", 0.3333, 1.0, 0.1716], ["Ga", 0.1667, 0.1667, 0.1716], ["Ga", 0.3333, 0.5, 0.1716], ["Ga", 0.5, 0.8333, 0.1716], ["Ga", 0.5, 0.3333, 0.1716], ["Ga", 0.6667, 0.6667, 0.1716], ["Ga", 0.8333, 1.0, 0.1716], ["Ga", 0.6667, 0.1667, 0.1716], ["Ga", 0.8333, 0.5, 0.1716], ["Ga", 0.0, 0.8333, 0.1716], ["Ga", 1.0, 0.3333, 0.1716], ["N", 0.0, 0.5, 0.1857], ["N", 0.1667, 0.8333, 0.1857], ["N", 0.0, 0.0, 0.1857], ["N", 0.1667, 0.3333, 0.1857], ["N", 0.3333, 0.6667, 0.1857], ["N", 0.3333, 0.1667, 0.1857], ["N", 0.5, 0.5, 0.1857], ["N", 0.6667, 0.8333, 0.1857], ["N", 0.5, 0.0, 0.1857], ["N", 0.6667, 0.3333, 0.1857], ["N", 0.8333, 0.6667, 0.1857], ["N", 0.8333, 0.1667, 0.1857], ["Ga", 0.0, 0.5, 0.2288], ["Ga", 0.1667, 0.8333, 0.2288], ["Ga", 0.0, 0.0, 0.2288], ["Ga", 0.1667, 0.3333, 0.2288], ["Ga", 0.3333, 0.6667, 0.2288], ["Ga", 0.3333, 0.1667, 0.2288], ["Ga", 0.5, 0.5, 0.2288], ["Ga", 0.6667, 0.8333, 0.2288], ["Ga", 0.5, 0.0, 0.2288], ["Ga", 0.6667, 0.3333, 0.2288], ["Ga", 0.8333, 0.6667, 0.2288], ["Ga", 0.8333, 0.1667, 0.2288], ["N", 0.1667, 0.6667, 0.2429], ["N", 0.3333, 1.0, 0.2429], ["N", 0.1667, 0.1667, 0.2429], ["N", 0.3333, 0.5, 0.2429], ["N", 0.5, 0.8333, 0.2429], ["N", 0.5, 0.3333, 0.2429], ["N", 0.6667, 0.6667, 0.2429], ["N", 0.8333, 1.0, 0.2429], ["N", 0.6667, 0.1667, 0.2429], ["N", 0.8333, 0.5, 0.2429], ["N", 0.0, 0.8333, 0.2429], ["N", 1.0, 0.3333, 0.2429], ["H", 0.3333, 1.0, 0.2653], ["H", 0.1667, 0.1667, 0.2653], ["H", 0.3333, 0.5, 0.2653], ["H", 0.5, 0.8333, 0.2653], ["H", 0.6667, 0.6667, 0.2653], ["H", 0.6667, 0.1667, 0.2653], ["H", 0.8333, 0.5, 0.2653], ["H", 0.0, 0.8333, 0.2653], ["H", 1.0, 0.3333, 0.2653], ["O", 0.1575, 0.8526, 0.6586], ["Tb", 0.4703, 0.7087, 0.6978], ["O", 0.9758, 0.7161, 0.902], ["O", 0.9951, 0.0525, 0.9625], ["O", 0.3206, 0.7262, 0.8251], ["O", 0.1013, 0.629, 0.8586], ["O", 0.5936, 0.8734, 0.8117], ["O", 0.1553, 0.9076, 0.7141], ["O", 0.8306, 0.2476, 0.7755], ["O", 0.1775, 0.862, 0.9588], ["O", 0.5351, 0.0322, 0.6562], ["O", 0.0651, 0.2457, 0.9066], ["O", 0.992, 0.8792, 0.7693], ["Hf", 0.2238, 0.46, 0.9229], ["O", 0.0636, 0.5011, 0.91], ["Tb", 0.827, 0.0678, 0.9292], ["O", 0.2523, 0.5051, 0.7958], ["Tb", 0.2323, 0.7908, 0.7421], ["Hf", 0.9864, 0.4048, 0.867], ["O", 0.8483, 0.1465, 0.6542], ["O", 0.1715, 0.3347, 0.9591], ["O", 0.7165, 0.68, 0.8771], ["O", 0.522, 0.5337, 0.9619], ["O", 0.4232, 0.3815, 0.7775], ["Hf", 0.8078, 0.28, 0.6789], ["Hf", 0.3057, 0.7094, 0.8731], ["Hf", 0.4713, 0.2321, 0.7524], ["O", 0.3297, 0.1739, 0.9578], ["O", 0.5226, 0.4972, 0.6618], ["O", 0.405, 0.6549, 0.9053], ["O", 0.5119, 0.1398, 0.7214], ["Hf", 0.641, 0.0691, 0.8753], ["Hf", 0.3533, 0.1501, 0.8643], ["O", 0.8218, 0.2403, 0.8936], ["O", 0.6715, 0.7023, 0.7783], ["Hf", 0.954, 0.692, 0.855], ["O", 0.0755, 0.6138, 0.7688], ["O", 0.8241, 0.6953, 0.7138], ["Tb", 0.2815, 0.3894, 0.8346], ["O", 0.318, 0.6503, 0.6594], ["Hf", 0.146, 0.1493, 0.9317], ["O", 0.687, 0.3535, 0.6583], ["Hf", 0.7073, 0.5073, 0.6895], ["O", 0.8219, 0.2131, 0.9596], ["Hf", 0.7214, 0.2936, 0.8042], ["O", 0.778, 0.625, 0.8282], ["O", 0.1955, 0.1565, 0.8405], ["Tb", 0.8107, 0.7527, 0.9211], ["Hf", 0.4605, 0.9588, 0.8148], ["O", 0.1295, 0.143, 0.7822], ["Hf", 0.286, 0.4154, 0.7522], ["O", 0.3294, 0.3537, 0.9171], ["Hf", 0.4941, 0.3756, 0.9399], ["O", 0.1464, 0.6017, 0.7137], ["O", 0.6521, 0.4595, 0.9121], ["Hf", 0.1467, 0.4823, 0.6809], ["O", 0.3035, 0.469, 0.7071], ["O", 0.6079, 0.3659, 0.8269], ["O", 0.9288, 0.4426, 0.8219], ["O", 0.9855, 0.3243, 0.7019], ["Hf", 0.9543, 0.1628, 0.7884], ["O", 0.6742, 0.8517, 0.7192], ["O", 0.3048, 0.6337, 0.9582], ["O", 0.982, 0.4534, 0.6553], ["Tb", 0.3743, 0.0044, 0.6837], ["Hf", 0.1173, 0.6062, 0.8094], ["O", 0.4339, 0.356, 0.8644], ["Hf", 0.6481, 0.4786, 0.8669], ["O", 0.675, 0.8402, 0.9556], ["O", 0.5909, 0.973, 0.9158], ["O", 0.2804, 0.236, 0.7273], ["O", 0.9231, 0.0022, 0.8172], ["O", 0.7387, 0.1088, 0.7052], ["Hf", 0.8067, 0.8255, 0.7469], ["O", 0.6479, 0.1336, 0.8333], ["O", 0.2174, 0.486, 0.869], ["Tb", 0.994, 0.0852, 0.866], ["O", 0.4213, 0.8641, 0.7139], ["Hf", 0.1025, 0.9717, 0.8114], ["O", 0.34, 0.1753, 0.6612], ["O", 0.0756, 0.766, 0.816], ["O", 0.7606, 0.9777, 0.8704], ["O", 0.5107, 0.1539, 0.8898], ["Tb", 0.8092, 0.3771, 0.9303], ["Hf", 0.9923, 0.8314, 0.6831], ["Tb", 0.959, 0.4244, 0.7415], ["O", 0.9546, 0.9764, 0.911], ["O", 0.9581, 0.9617, 0.6579], ["O", 0.803, 0.4184, 0.7094], ["O", 0.2365, 0.0761, 0.9007], ["Hf", 0.1313, 0.044, 0.7428], ["O", 0.4045, 0.8467, 0.7755], ["Hf", 0.6181, 0.5128, 0.7964], ["O", 0.8776, 0.6766, 0.9578], ["Tb", 0.6105, 0.0145, 0.7436], ["O", 0.9966, 0.8882, 0.8522], ["O", 0.0812, 0.321, 0.7574], ["Tb", 0.7294, 0.8119, 0.8357], ["Tb", 0.3763, 0.0168, 0.9293], ["O", 0.9554, 0.9726, 0.7132], ["O", 0.9895, 0.5174, 0.9605], ["O", 0.8497, 0.6601, 0.6587], ["Hf", 0.8065, 0.9896, 0.6844], ["O", 0.4196, 0.6268, 0.7499], ["O", 0.3175, 0.0157, 0.8296], ["Hf", 0.08, 0.6901, 0.9342], ["O", 0.2893, 0.0401, 0.7635], ["O", 0.6567, 0.8333, 0.6609], ["Hf", 0.4488, 0.6903, 0.792], ["O", 0.6222, 0.3088, 0.96], ["O", 0.2043, 0.3448, 0.6583], ["Hf", 0.3601, 0.3397, 0.6848], ["O", 0.5474, 0.1283, 0.7822], ["O", 0.2719, 0.7992, 0.9101], ["O", 0.6752, 0.3972, 0.7709], ["O", 0.4592, 0.9032, 0.8615], ["O", 0.5323, 0.4027, 0.7141], ["O", 0.0157, 0.2723, 0.8381], ["O", 0.8305, 0.4732, 0.872], ["Hf", 0.4847, 0.7947, 0.9393], ["O", 0.8224, 0.0087, 0.7627], ["O", 0.458, 0.9355, 0.9636], ["O", 0.5046, 0.5821, 0.8234]]}, "definitions": "The barrier for holes is the channel's valence edge less the insulator's, and that for electrons is the insulator's conduction edge less the channel's. By our own rule, the glass's valence edge passes over one filled level for every 20 anions, which in oxides usually puts it 0.2 to 0.7 eV under the highest, and with nitrogen can put it further. Its conduction edge passes over up to as many empty levels that are spread over fewer than ten atoms.", "run_times": ["r²SCAN and HSE06 on the channel's crystal in our DFT code (4 atoms): 11 s on 16 vCPUs (Intel Xeon).", "melt, quench and vibrations of the glass with PET-MAD, 6 runs (97 atoms): 1,595 to 2,672 s each on 4 vCPUs (AMD EPYC).", "r²SCAN relaxation of the glass in our DFT code, 6 runs (97 atoms): 107 to 1,004 s each on 16 vCPUs (AMD EPYC, Intel Xeon).", "levels of the glass in our DFT code, once with HSE06 and twice with dielectric-dependent PBE0, 6 runs (97 atoms): 552 to 1,578 s each on 16 vCPUs (AMD EPYC, Intel Xeon).", "melt and quench of the insulator on the channel with PET-MAD, 10 runs (291 atoms): 1,401 to 2,386 s each on 16 vCPUs (AMD EPYC).", "r²SCAN relaxation of the stack in our DFT code, 10 runs (381 atoms): 451 to 1,040 s each on 16 vCPUs (AMD EPYC, Intel Xeon)."]}